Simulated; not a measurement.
{"formula": "LuScS2Cl2", "space_group": "Pmm2", "property": "refractive index and optical absorption", "method": {"name": "r²SCAN+rVV10 by independent particles, moved to HSE06's gap, without excitons, local fields, phonons or spin–orbit coupling", "program": "dft", "known_error": "In our tests on 54 crystals with direct gaps over 1.2 eV, it missed the refractive index measured below the gap by 3% on average, while Abbe numbers were about a quarter too high, and absorption near the edge was often only half the measured."}, "notes": ["Local fields would lower the index and the absorption most for light polarised perpendicular to its layers. In our tests on four layered semiconductors, that index less the one within the layers was 0.2 to 0.6 too high, so a large birefringence may be half the real one, and a small one many times too small or of the wrong sign.", "The onsets share the error of HSE06's gap. In our tests on 150 semiconductors to which it gave 1 to 4 eV, HSE06 missed the measured gap by 0.3 eV on average, and was up to about 1 eV too narrow in ionic ones.", "The remaining notes are on the crystal's structure and ground state.", "The gap in r²SCAN+rVV10 is typically 20 to 30% too narrow, by our tests."], "structure": {"cell": {"a": 3.766, "b": 5.176, "c": 7.411}, "sites": [["Lu", "1a", 0, 0, 0], ["Sc", "1d", 0.5, 0.5, 0.29], ["S", "1b", 0, 0.5, 0.0497], ["S", "1c", 0.5, 0, 0.2542], ["Cl", "1b", 0, 0.5, 0.5149], ["Cl", "1c", 0.5, 0, 0.7615]], "relaxed_in": "r²SCAN+rVV10", "starting_structure": "a calculated one from the Open Quantum Materials Database"}, "values": {"refractive_index_at_long_wavelengths": 2.17, "electronic_permittivity": 4.72, "refractive_index_at_589_nm": 2.27, "refractive_index_at_589_nm_by_polarisation": {"along a": 2.26, "along b": 2.41, "along c": 2.13}, "birefringence_at_long_wavelengths": 0.212, "birefringence_at_589_nm": 0.28, "abbe_number": 15, "onset_of_direct_absorption_at_1_per_μm_eV": 3.66, "onset_above_band_gap_eV": 0.46, "onset_of_direct_absorption_at_10_per_μm_eV": 3.99, "direct_absorption_at_589_nm_per_μm": 0, "efficiency_of_an_ideal_solar_cell_0.5_μm_thick_by_direct_absorption_percent": 0.9}, "ground_state": {"method": "r²SCAN+rVV10", "program": "dft", "energy_above_hull_meV_per_atom": 13, "magnetic_order": "none"}, "notes_on_the_results": {"notes": ["Every transition is moved up by 0.79 eV, which makes the least direct gap 3.31 eV, as in HSE06. The band gap in HSE06 is 3.20 eV, and without phonons nothing is absorbed between the two.", "The transition across r²SCAN+rVV10's least direct gap, at Γ, is weak: its Kane energy 2|p|²/m is 0.06 eV, as a mean over polarisations (0.18 along a, 0.00 along b and 0.00 along c). The first transition at that point whose mean Kane energy is 1 eV or more lies 0.38 eV higher.", "Direct absorption that is under 1 per μm, but can still matter in a thick piece, begins at the least direct gap of 3.31 eV.", "Some polarisation reaches 1 per μm at 3.50 eV, and at 4.01 eV all of them do, a spread of 0.50 eV. By axis, it is first reached at 3.50 eV along a, 3.65 eV along b and 4.01 eV along c.", "Up to 10 eV, the mean ε₂, smoothed by 0.1 eV, has peaks of 5.8 at 4.7 eV, 4.5 at 6.6 eV and 4.9 at 7.4 eV.", "Sunlight (AM1.5G) offers 1.1 mA/cm² above the band gap of 3.20 eV, of which a film 500 nm thick on a mirror, with no reflection at its front, absorbs 0.4 by direct transitions. With only the radiative loss of a perfect absorber with that gap, a film's efficiency would be 0.9%."]}, "run_times": {"this_property": ["HSE06 single point with band energies (6 atoms, 90 k-points, bands at 7 k-points): 21 s on 16 vCPUs (Intel Xeon).", "r²SCAN+rVV10 single point with independent-particle optics (6 atoms, 108 k-points, 69 bands, k·p interpolation between the k-points): 51 s on 4 vCPUs (Intel Xeon).", "r²SCAN+rVV10 single point with independent-particle optics (6 atoms, 108 k-points, 1 k-point for the optics, 23 empty bands): 27 s on 4 vCPUs (Intel Xeon).", "Together these used 11 vCPU-minutes."]}}